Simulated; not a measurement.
{"formula": "TlAc2US6", "space_group": "R3", "property": "altermagnetism and spin splitting", "method": {"name": "r²SCAN+rVV10", "program": "dft", "known_error": "Its classing of a given order agreed with a second analysis for all 137 antiferromagnets in our tests, so it is as sure as the calculated order and structure."}, "notes": ["These values belong to the calculated collinear order, which may well not be the real one, and another order would have others.", "The values leave out spin–orbit coupling.", "The remaining notes are on the crystal's structure and ground state.", "A partly filled 5f shell has several states in r²SCAN, and a calculation can end in one that is up to 0.1 eV per atom above the lowest, with another gap and another ranking of the magnetic orders.", "The moments on uranium are the spins alone, without the orbital moment, which opposes the spin and is usually as large or larger. The real moments on uranium, and their order, may be quite different, or they may vanish.", "r²SCAN puts the filled 5f levels of uranium too high and the empty ones too low, so the real gap may be much wider than r²SCAN's.", "With spin–orbit coupling a gap in r²SCAN+rVV10 is usually too narrow, so it needn't be nearer the real one than the gap without.", "r²SCAN+rVV10 can choose the wrong magnetic order, or give one to a crystal that really has none."], "values": {"is_altermagnet": false, "largest_spin_moment_within_a_sphere_μB": 1.21}, "structure": {"cell": {"a": 7.436, "c": 18.839}, "sites": [["Tl", "3a", 0, 0, 0], ["Ac", "3a", 0, 0, 0.2124], ["Ac", "3a", 0, 0, 0.7293], ["U", "3a", 0, 0, 0.52], ["S", "9b", 0.0493, 0.3456, 0.1149], ["S", "9b", 0.0673, 0.6774, 0.2754]], "relaxed_in": "r²SCAN+rVV10", "starting_structure": "a calculated one from the Alexandria database"}, "ground_state": {"method": "r²SCAN+rVV10", "program": "dft", "energy_above_hull_meV_per_atom": 120, "magnetic_order": "antiferromagnetic"}, "notes_on_the_results": {"notes": ["In the calculated order, spins are opposed in 2/3 of the U–U pairs at 7.44 Å and in 1/3 at 7.61 Å. The real crystal's pattern can be another.", "It isn't an altermagnet, since a translation takes one spin's atoms to the other's, which makes the two spins' bands the same at every k-point. None of the orders that were searched is one.", "The remaining notes are on the crystal's structure and ground state.", "The spins lie 7.4 Å or more apart and hardly couple, so they would be paramagnetic at all but the lowest temperatures."]}}